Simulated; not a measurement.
{"formula": "K3LiHf2S6", "space_group": "C2/m", "property": "effective masses", "method": {"name": "r²SCAN without spin–orbit coupling or phonons, as the bare bands' conductivity masses, averaged over each edge's carriers at 300 K", "program": "The DFT code and BoltzTraP2 26.3.1", "known_error": "In our tests against HSE06 with spin–orbit coupling, r²SCAN's mean masses were 8% off for the electrons of 12 semiconductors and 13% off for the holes of nine, which were mostly too light."}, "notes": ["A carrier's mass is the harmonic mean over directions.", "The distance to the next band is the least at one k-point, among the states within 0.1 eV of the edge.", "Coordinates of k are in the reciprocal axes of the conventional cell.", "The remaining notes are on the crystal's structure and ground state.", "The gap in r²SCAN is typically 20 to 30% too narrow, by our tests."], "values": {"electron_mass_mₑ": 0.85, "electron_masses_by_direction_mₑ": {"along b": 0.74, "at 10° from the normal to the bc plane": 0.75, "at 10° from c": 1.2}, "electron_density_of_states_mass_mₑ": 1.3, "effective_density_of_conduction_states_at_300_K_per_cm3": 3.6e+19, "conduction_bottom_at": "zone-boundary point k = (0, 1, 0)", "distance_to_the_next_conduction_band_eV": 0.14, "hole_mass_mₑ": 1.0, "hole_masses_by_direction_mₑ": {"along a": 0.71, "along b": 0.75, "normal to the ab plane": 5.7}, "hole_density_of_states_mass_mₑ": 1.9, "effective_density_of_valence_states_at_300_K_per_cm3": 6.5e+19, "valence_top_at": "Γ", "distance_to_the_next_valence_band_eV": 0.0}, "structure": {"cell": {"a": 6.633, "b": 11.504, "c": 7.565, "beta": 106.9}, "sites": [["K", "2a", 0, 0, 0], ["K", "4g", 0, 0.3415, 0], ["Li", "2d", 0, 0.5, 0.5], ["Hf", "4h", 0, 0.1675, 0.5], ["S", "4i", 0.212, 0, 0.6915], ["S", "8j", 0.2423, 0.3228, 0.6957]], "relaxed_in": "r²SCAN", "starting_structure": "a calculated one from the Alexandria database"}, "ground_state": {"method": "r²SCAN", "program": "dft", "energy_above_hull_meV_per_atom": 0, "magnetic_order": "none"}, "run_times": {"this_property": ["r²SCAN single point with band energies, 6 runs (12 atoms, 40 k-points): from 4 s (bands at 64 k-points) to 18 s (bands at 320 k-points) on 16 vCPUs, summing to 58 s.", "BoltzTraP2, band interpolation and Boltzmann transport (12 atoms, 6 bands, 670 irreducible k-points): 26 s on 4 vCPUs (Intel Xeon).", "Together these used 17 vCPU-minutes."]}}